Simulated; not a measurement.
{"formula": "BaMgZn2Si2", "space_group": "P-3m1", "property": "plasma frequency and Fermi velocity", "method": {"name": "r²SCAN", "program": "The DFT code and BoltzTraP2 26.3.1", "known_error": "In our tests on 28 metals, its plasma frequencies missed the measured ones by 13% in the median and were mostly too high, most of all in the magnets Fe and FeSn, at 1.7 and 2.6 times the measured."}, "notes": ["BoltzTraP2 interpolated the bands from 1424 irreducible k-points. The sums over the Fermi surface are at 300 K, without spin–orbit coupling. The plasma frequency is Drude's, unscreened. All electrons are taken to have one mean free path λ, which isn't calculated. Correlations that make electrons heavier are left out."], "values": {"plasma_frequency_eV": 2.35, "rms_fermi_velocity_1e5_m_per_s": 5.18, "resistivity_times_mean_free_path_1e-16_ohm_m2": 50.4, "lowest_plasma_frequency_eV": 2.13, "highest_plasma_frequency_eV": 2.46, "resistivity_times_mean_free_path_along_best_axis_1e-16_ohm_m2": 45.2, "resistivity_times_mean_free_path_along_worst_axis_1e-16_ohm_m2": 65.3}, "structure": {"cell": {"a": 4.252, "c": 8.154}, "sites": [["Ba", "1a", 0, 0, 0], ["Mg", "1b", 0, 0, 0.5], ["Zn", "2d", "1/3", "2/3", 0.3221], ["Si", "2d", "1/3", "2/3", 0.7151]], "relaxed_in": "r²SCAN", "starting_structure": "a calculated one from the Alexandria database"}, "ground_state": {"method": "r²SCAN", "program": "dft", "energy_above_hull_meV_per_atom": 52, "magnetic_order": "none"}, "notes_on_the_results": {"notes": ["The plasma frequency is 2.46 eV in the ab plane and 2.13 along c, with a root mean square of 2.35. On their own k-mesh, these sums have 0.17 states per eV and atom at the Fermi level.", "The resistivity times λ is 45.2 × 10⁻¹⁶ Ω m² in the ab plane and 65.3 along c, with a harmonic mean of 50.4."]}, "run_times": {"this_property": ["r²SCAN single point with band energies, 2 runs (6 atoms, 405 k-points): 9 s (bands at 84 k-points) and 12 s (bands at 198 k-points) on 4 vCPUs (AMD EPYC).", "r²SCAN single point with band energies, 5 runs (6 atoms, 405 k-points): from 7 s (bands at 320 k-points) to 13 s (bands at 1,424 k-points) on 16 vCPUs (AMD EPYC), summing to 44 s.", "BoltzTraP2, band interpolation and Boltzmann transport, 4 runs (6 atoms, 6 bands): from 6 s (84 irreducible k-points) to 19 s (1,424 irreducible k-points) on 4 vCPUs (AMD EPYC), summing to 41 s.", "Together these used 16 vCPU-minutes."]}}